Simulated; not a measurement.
{"formula": "BaGaSbS4", "space_group": "P2_1/m", "property": "dielectric response", "method": {"name": "r²SCAN perturbation theory for the field, and r²SCAN+rVV10 finite displacements for the vibrations, at 0 K", "program": "dft", "known_error": "In our tests against measurements, in r²SCAN, electronic permittivities of main-group and closed-shell compounds were typically 4% too high (65 crystals), and static ones under 20 were 4% off (85, mostly measured at room temperature)."}, "notes": ["The indices and the reflectance, at normal incidence, hold well below the gap and above the vibrations, and the polarisability is by Clausius and Mossotti's relation. A single permittivity is a mean over directions, and the single index and the reflectance follow from the mean electronic permittivity. The principal indices are listed lowest first, and the birefringence is their spread.", "Tensors have x along a and y in the plane of a and b, and a Born tensor is that of the atom at its site's listed position, with a row for each direction of the field. An element's sites are numbered in the structure's order.", "The listed frequencies are harmonic, at Γ and transverse, with each degenerate set given once. Stability away from Γ wasn't calculated.", "The values leave out spin–orbit coupling.", "The remaining notes are on the crystal's structure and ground state.", "The gap in r²SCAN+rVV10 is typically 20 to 30% too narrow, by our tests."], "structure": {"cell": {"a": 7.023, "b": 6.743, "c": 8.337, "beta": 107.85}, "sites": [["Ba", "2e", 0.2403, 0.25, 0.4664], ["Ga", "2e", 0.7606, 0.25, 0.816], ["Sb", "2e", 0.275, 0.25, 0.0073], ["S", "2e", 0.884, 0.25, 0.603], ["S", "2e", 0.9622, 0.25, 0.0889], ["S", "4f", 0.46, 0.0084, 0.222]], "relaxed_in": "r²SCAN+rVV10", "starting_structure": "a calculated one from the Alexandria database"}, "values": {"static_permittivity": 16.3, "electronic_permittivity": 5.48, "ionic_permittivity": 10.8, "refractive_index": 2.34, "principal_refractive_indices": [2.259, 2.333, 2.427], "birefringence": 0.168, "reflectance_below_the_gap": 0.161, "electronic_polarisability_Å3_per_formula_unit": 26.9, "static_permittivity_tensor": [[10.6, 0, 0.7], [0, 26.8, 0], [0.7, 0, 11.5]], "electronic_permittivity_tensor": [[5.43, 0, 0.08], [0, 5.89, 0], [0.08, 0, 5.12]], "born_charges_e": [{"site": "Ba", "mean": 2.94, "tensor": [[2.64, 0, -0.03], [0, 2.67, 0], [-0.35, 0, 3.51]]}, {"site": "Ga", "mean": 2.42, "tensor": [[2.25, 0, 0.34], [0, 2.86, 0], [-0.36, 0, 2.15]]}, {"site": "Sb", "mean": 3.04, "tensor": [[3.38, 0, -0.11], [0, 3.46, 0], [0.58, 0, 2.28]]}, {"site": "S1", "mean": -2.2, "tensor": [[-2.3, 0, 0.44], [0, -1.95, 0], [0.74, 0, -2.34]]}, {"site": "S2", "mean": -1.96, "tensor": [[-2.62, 0, -0.25], [0, -1.33, 0], [-0.59, 0, -1.94]]}, {"site": "S3", "mean": -2.12, "tensor": [[-1.67, 0.3, -0.2], [0.22, -2.86, 1.03], [-0.01, 0.51, -1.83]]}], "infrared_active_frequencies_cm-1": [44, 57, 67, 87, 91, 113, 117, 121, 152, 159, 175, 273, 276, 308, 334, 350, 375, 393], "permittivity_that_each_adds": [3.34, 2.05, 0.05, 0.41, 1.46, 0.45, 0.06, 0.54, 0.28, 0.38, 0.11, 0.52, 0.44, 0.31, 0.06, 0.14, 0.07, 0.16], "other_optical_frequencies_cm-1": [41, 57, 68, 73, 79, 88, 94, 95, 112, 123, 138, 139, 178, 190, 280, 288, 308, 323, 348, 367, 400], "highest_polar_longitudinal_frequency_cm-1": 419}, "ground_state": {"method": "r²SCAN+rVV10", "program": "dft", "energy_above_hull_meV_per_atom": 82, "magnetic_order": "none"}, "notes_on_the_results": {"notes": ["Of the 10.8 that the ions add to the mean permittivity, 3.34 comes from the vibration at 44 cm⁻¹ (kinetic energy 61% Ba and 25% S), 2.05 from that at 57 cm⁻¹ (90% S) and 1.46 from that at 91 cm⁻¹ (53% S, 31% Ba and 12% Ga). The polar vibrations' mean frequency, weighted by what each adds and taken over inverse squares, is 63 cm⁻¹.", "The lowest optical vibration's kinetic energy is 38% Ba, 36% Sb and 19% S, and the highest one's 75% S and 25% Ga.", "The structure's symmetry forbids piezoelectricity."]}, "run_times": {"this_property": ["r²SCAN+rVV10 finite-difference Γ-point phonons with their ground state (14 atoms, 40 k-points): 2.9 min on 16 vCPUs (Intel Xeon).", "r²SCAN DFPT permittivity and Born charges with their ground state (14 atoms, 40 k-points, further k-points of its own for the field's response): 89 s on 16 vCPUs (Intel Xeon).", "Together these used 69 vCPU-minutes."]}}